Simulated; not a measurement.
{"pair": "Ge–Hg", "atomic_numbers": [32, 80], "series": ["Short-range repulsion between Ge and another atom", "Short-range repulsion between Hg and another atom"], "about": "The energy of two neutral atoms as they're pushed together, over that of the separate atoms in the same method. It sets how an ion scatters and slows in plasma etching, sputtering and implantation. Each value is that of the lowest electronic state found with the nuclei at rest. A real collision can be too fast to stay in that state, and can eject electrons, and in a solid the neighbours change the last few eV.", "method": "All-electron calculations in PySCF, spin-unrestricted, with scalar relativity (spin-free X2C), Gaussian nuclei, density fitting and no spin–orbit coupling. The basis is Dyall's uncontracted all-electron triple-zeta one, to which we added even-tempered diffuse functions, and d and f functions in its gaps. It has no counterpoise correction. Of the functionals, r²SCAN is the main one, and only ωB97M-V has a term for dispersion.", "search": "At each distance r²SCAN searched the spins and the numbers of filled σ, π, δ and φ orbitals, in the like double-zeta basis, with real orbitals and the symmetry C2v. It moved one electron at a time, tried the neighbouring distances' configurations and orbitals, and tried opposite spins on the two atoms. The other methods ranked up to twelve of its configurations within 2 eV of its lowest, in that basis. Its own lowest few and each of theirs were then run in the triple-zeta basis, where each method gives its lowest. They all start from r²SCAN's orbitals, so they can miss a state that it puts higher or lacks, as where Hartree–Fock would part the two spins further, or slide into another of the same symmetry. No solution's stability was tested, so one may be a saddle point, and too high. For each free atom, up to eight within 2 eV were run in every method. A d-block atom was also run from every high-spin filling of its s and d orbitals, and of their hybrids. Under about 100 eV, Hartree–Fock then made a like search of its own for the pair, and gives the lower of its two results. MP2 and CCSD(T) weren't run on that search's states.", "correlated_methods": "CCSD(T) is unrestricted MP2 in the triple-zeta basis, plus the difference between CCSD(T) and MP2 in the double-zeta one, without its highest empty orbitals. For the pair it's the lowest over the configurations that are lowest in r²SCAN, ωB97M-V or MP2. A run with an amplitude over 0.6 has broken down, and isn't counted, for the pair or for an atom. CCSD(T) also needs the same Hartree–Fock determinant in both bases. So under 100 eV it isn't given where a jump in the difference between their MP2 correlation energies suggests otherwise, as at about 0.2% of points. MP2 and CCSD(T) correlate the outer 26 of the 112 electrons, and are given only at distances where a gap still lies between those and the rest. In MP2 tests of four heavy pairs that freeze shallow shells, that raised the repulsion by up to 4% at 20 to 110 eV, and by up to 16% at a few eV.", "formulas": "ZBL, Kr–C and Molière aren't calculations of this pair. They're the general screened Coulomb formulas that simulators of sputtering and implantation use, with the last two on Firsov's screening length, as in SDTrimSP's manual (Mutzke et al., report IPP 2019-02).", "numerical_checks": "A sample of 89 pairs was searched again, about twice as widely. Atoms with open d shells are the hardest to search, and there is one such atom in 39 of those pairs, and two in 14. Of the sample's 1845 distances, the second search was over 0.05 eV lower at 5 (at worst by 0.08 eV, for Mg–La at 2.2 Å, or 4% of its energy of 2.11 eV), and the first at 4 (at worst by 0.12 eV, for Br–Zr at 2 Å, or 7.1% of its energy of -1.67 eV). At 24 test geometries of 12 pairs, a much finer grid, exact integrals on the same density, and dropping fewer nearly dependent functions each moved r²SCAN's repulsion by at most 0.004 eV, and at most 0.7%.", "lab_check": "This sort of pair hasn't been checked against measurements, which we have only for pairs of noble gases. Pairs of noble gases missed our check against 26 curves of 14 pairs, which were fitted to the scattering of fast beams between 1954 and 1974, and mostly come from one review (Leonas, Sov. Phys. Usp. 15, 266 (1973)). At the middles of those curves, from 0.4 to 78 eV, r²SCAN's closest approach is off by a mean 5.4% (the mark was 5%, the signed mean is +3.7% and the worst 13%), CCSD(T)'s by 5.4% and the ZBL formula's by 9.7%. In its changes between pairs, of a mean 0.61 Å, r²SCAN is off by 21% (the mark was a third), with the right sign in 219 of the 222 over 0.1 Å.", "free_atoms_in_r²SCAN": {"Ge": {"spin": 2, "highest_filled_level_eV": -4.69}, "Hg": {"spin": 0, "highest_filled_level_eV": -7.01}}, "energies_eV": [{"distance_Å": 0.35, "r²SCAN": 8836.3, "LDA": 8816.2, "PBE0": 8830.9, "ωB97M-V": 8835.4, "Hartree–Fock": 8840.9, "ZBL": 9677.0, "Kr–C": 8732.8, "Molière": 9937.0}, {"distance_Å": 0.4, "r²SCAN": 6074.7, "LDA": 6058.2, "PBE0": 6070.4, "ωB97M-V": 6073.9, "Hartree–Fock": 6078.4, "ZBL": 6665.7, "Kr–C": 5960.8, "Molière": 7094.9}, {"distance_Å": 0.45, "r²SCAN": 4293.8, "LDA": 4279.8, "PBE0": 4290.7, "ωB97M-V": 4293.6, "Hartree–Fock": 4298.6, "ZBL": 4721.4, "Kr–C": 4178.8, "Molière": 5173.0}, {"distance_Å": 0.5, "r²SCAN": 3071.2, "LDA": 3059.4, "PBE0": 3068.9, "ωB97M-V": 3071.4, "Hartree–Fock": 3076.0, "ZBL": 3420.7, "Kr–C": 2995.0, "Molière": 3830.2}, {"distance_Å": 0.6, "r²SCAN": 1615.0, "LDA": 1607.3, "PBE0": 1613.8, "ωB97M-V": 1615.4, "Hartree–Fock": 1617.0, "ZBL": 1892.5, "Kr–C": 1621.6, "Molière": 2169.8}, {"distance_Å": 0.7, "r²SCAN": 910.8, "LDA": 905.3, "PBE0": 910.3, "ωB97M-V": 911.3, "Hartree–Fock": 912.7, "ZBL": 1103.7, "Kr–C": 925.9, "Molière": 1267.3}, {"distance_Å": 0.8, "r²SCAN": 545.9, "LDA": 541.5, "PBE0": 545.8, "ωB97M-V": 546.4, "Hartree–Fock": 548.4, "ZBL": 669.4, "Kr–C": 549.3, "Molière": 756.1}, {"distance_Å": 0.9, "r²SCAN": 339.6, "LDA": 335.9, "PBE0": 339.8, "ωB97M-V": 340.2, "Hartree–Fock": 342.9, "MP2": 341.4, "CCSD(T)": 342.0, "ZBL": 418.9, "Kr–C": 335.0, "Molière": 458.4}, {"distance_Å": 1.0, "r²SCAN": 213.9, "LDA": 210.9, "PBE0": 214.3, "ωB97M-V": 214.8, "Hartree–Fock": 217.5, "MP2": 215.0, "CCSD(T)": 215.8, "ZBL": 269.0, "Kr–C": 208.5, "Molière": 281.4}, {"distance_Å": 1.1, "r²SCAN": 134.2, "LDA": 131.8, "PBE0": 134.6, "ωB97M-V": 135.0, "Hartree–Fock": 137.3, "MP2": 134.5, "CCSD(T)": 135.3, "ZBL": 176.7, "Kr–C": 131.8, "Molière": 174.5}, {"distance_Å": 1.2, "r²SCAN": 84.52, "LDA": 82.59, "PBE0": 84.97, "ωB97M-V": 85.32, "Hartree–Fock": 87.13, "MP2": 84.58, "CCSD(T)": 85.34, "ZBL": 118.5, "Kr–C": 84.23, "Molière": 109.1}, {"distance_Å": 1.3, "r²SCAN": 53.59, "LDA": 52.01, "PBE0": 54.05, "ωB97M-V": 54.34, "Hartree–Fock": 55.96, "MP2": 53.54, "CCSD(T)": 54.25, "ZBL": 80.95, "Kr–C": 54.34, "Molière": 68.71}, {"distance_Å": 1.4, "r²SCAN": 34.06, "LDA": 32.72, "PBE0": 34.52, "ωB97M-V": 34.78, "Hartree–Fock": 36.3, "MP2": 34.0, "CCSD(T)": 34.66, "ZBL": 56.24, "Kr–C": 35.32, "Molière": 43.52}, {"distance_Å": 1.5, "r²SCAN": 21.57, "LDA": 20.42, "PBE0": 22.02, "ωB97M-V": 22.26, "Hartree–Fock": 23.72, "MP2": 21.55, "CCSD(T)": 22.15, "ZBL": 39.67, "Kr–C": 23.09, "Molière": 27.71}, {"distance_Å": 1.6, "r²SCAN": 13.51, "LDA": 12.5, "PBE0": 13.94, "ωB97M-V": 14.17, "Hartree–Fock": 15.57, "MP2": 13.55, "CCSD(T)": 14.08, "ZBL": 28.38, "Kr–C": 15.17, "Molière": 17.72}, {"distance_Å": 1.8, "r²SCAN": 4.89, "LDA": 4.1, "PBE0": 5.261, "ωB97M-V": 5.473, "Hartree–Fock": 6.724, "MP2": 5.026, "CCSD(T)": 5.43, "ZBL": 15.05, "Kr–C": 6.631, "Molière": 7.329}, {"distance_Å": 2.0, "r²SCAN": 1.281, "LDA": 0.654, "PBE0": 1.582, "ωB97M-V": 1.786, "Hartree–Fock": 2.844, "MP2": 1.446, "CCSD(T)": 1.77, "ZBL": 8.294, "Kr–C": 2.936, "Molière": 3.069}, {"distance_Å": 2.2, "r²SCAN": -0.151, "LDA": -0.653, "PBE0": 0.083, "ωB97M-V": 0.273, "Hartree–Fock": 1.125, "MP2": 0.056, "CCSD(T)": 0.258, "ZBL": 4.71, "Kr–C": 1.313, "Molière": 1.298}, {"distance_Å": 2.4, "r²SCAN": -0.628, "LDA": -1.036, "PBE0": -0.453, "ωB97M-V": -0.286, "Hartree–Fock": 0.375, "MP2": -0.38, "CCSD(T)": -0.275, "ZBL": 2.736, "Kr–C": 0.592, "Molière": 0.554}], "closest_approach": {"about": "The turning point of a head-on collision with that energy in the centre-of-mass frame, by interpolating each method's energies.", "values": [{"energy_eV": 1, "distance_Å": {"r²SCAN": 2.027, "LDA": 1.968, "PBE0": 2.057, "ωB97M-V": 2.081, "Hartree–Fock": 2.223, "MP2": 2.045, "CCSD(T)": 2.078, "ZBL": 2.787, "Kr–C": 2.268, "Molière": 2.261}, "formulas'_errors_in_%_of_r²SCAN's_distance": {"ZBL": 37.5, "Kr–C": 11.9, "Molière": 11.5}, "of_the_methods_but_Hartree–Fock": {"spread_in_%_of_r²SCAN's_distance": 5.6, "against_ZBL": "all stop the atoms closer together"}}, {"energy_eV": 3, "distance_Å": {"r²SCAN": 1.883, "LDA": 1.846, "PBE0": 1.901, "ωB97M-V": 1.913, "Hartree–Fock": 1.988, "MP2": 1.891, "CCSD(T)": 1.912, "ZBL": 2.366, "Kr–C": 1.995, "Molière": 2.005}, "formulas'_errors_in_%_of_r²SCAN's_distance": {"ZBL": 25.7, "Kr–C": 6.0, "Molière": 6.5}, "of_the_methods_but_Hartree–Fock": {"spread_in_%_of_r²SCAN's_distance": 3.6, "against_ZBL": "all stop the atoms closer together"}}, {"energy_eV": 10, "distance_Å": {"r²SCAN": 1.662, "LDA": 1.643, "PBE0": 1.67, "ωB97M-V": 1.675, "Hartree–Fock": 1.706, "MP2": 1.663, "CCSD(T)": 1.674, "ZBL": 1.936, "Kr–C": 1.7, "Molière": 1.729}, "formulas'_errors_in_%_of_r²SCAN's_distance": {"ZBL": 16.5, "Kr–C": 2.3, "Molière": 4.1}, "of_the_methods_but_Hartree–Fock": {"spread_in_%_of_r²SCAN's_distance": 1.9, "against_ZBL": "all stop the atoms closer together"}}, {"energy_eV": 30, "distance_Å": {"r²SCAN": 1.428, "LDA": 1.419, "PBE0": 1.431, "ωB97M-V": 1.433, "Hartree–Fock": 1.445, "MP2": 1.428, "CCSD(T)": 1.432, "ZBL": 1.583, "Kr–C": 1.438, "Molière": 1.482}, "formulas'_errors_in_%_of_r²SCAN's_distance": {"ZBL": 10.9, "Kr–C": 0.7, "Molière": 3.8}, "of_the_methods_but_Hartree–Fock": {"spread_in_%_of_r²SCAN's_distance": 1.0, "against_ZBL": "all stop the atoms closer together"}}, {"energy_eV": 100, "distance_Å": {"r²SCAN": 1.163, "LDA": 1.159, "PBE0": 1.164, "ωB97M-V": 1.165, "Hartree–Fock": 1.169, "MP2": 1.164, "CCSD(T)": 1.165, "ZBL": 1.244, "Kr–C": 1.161, "Molière": 1.219}, "formulas'_errors_in_%_of_r²SCAN's_distance": {"ZBL": 6.9, "Kr–C": -0.2, "Molière": 4.8}, "of_the_methods_but_Hartree–Fock": {"spread_in_%_of_r²SCAN's_distance": 0.6, "against_ZBL": "all stop the atoms closer together"}}, {"energy_eV": 300, "distance_Å": {"r²SCAN": 0.927, "LDA": 0.924, "PBE0": 0.927, "ωB97M-V": 0.927, "Hartree–Fock": 0.929, "MP2": 0.928, "CCSD(T)": 0.929, "ZBL": 0.975, "Kr–C": 0.923, "Molière": 0.987}, "formulas'_errors_in_%_of_r²SCAN's_distance": {"ZBL": 5.2, "Kr–C": -0.4, "Molière": 6.5}, "of_the_methods_but_Hartree–Fock": {"spread_in_%_of_r²SCAN's_distance": 0.5, "against_ZBL": "all stop the atoms closer together"}}, {"energy_eV": 1000, "distance_Å": {"r²SCAN": 0.683, "LDA": 0.682, "PBE0": 0.683, "ωB97M-V": 0.683, "Hartree–Fock": 0.683, "ZBL": 0.719, "Kr–C": 0.686, "Molière": 0.745}, "formulas'_errors_in_%_of_r²SCAN's_distance": {"ZBL": 5.3, "Kr–C": 0.4, "Molière": 9.2}, "of_the_methods_but_Hartree–Fock": {"spread_in_%_of_r²SCAN's_distance": 0.2, "against_ZBL": "all stop the atoms closer together"}}, {"energy_eV": 3000, "distance_Å": {"r²SCAN": 0.504, "LDA": 0.503, "PBE0": 0.503, "ωB97M-V": 0.504, "Hartree–Fock": 0.504, "ZBL": 0.521, "Kr–C": 0.4997, "Molière": 0.542}, "formulas'_errors_in_%_of_r²SCAN's_distance": {"ZBL": 3.5, "Kr–C": -0.8, "Molière": 7.7}, "of_the_methods_but_Hartree–Fock": {"spread_in_%_of_r²SCAN's_distance": 0.1, "against_ZBL": "all stop the atoms closer together"}}]}, "momentum_transfer_cross_section": {"about": "The classical scattering integral of 1 − cos θ over the impact area, at that energy in the centre-of-mass frame, by our own quadrature. A calculated curve counts only where it's positive, so the pair's attraction is left out. The nuclear stopping is the energy that the moving atom loses to one at rest, integrated over the impact area, and so is that area times half its loss in a head-on collision. It's for the elements' mean masses, and leaves out electronic stopping.", "values": [{"energy_eV": 100, "area_Å²": {"r²SCAN": 4.84, "LDA": 4.8, "PBE0": 4.85, "ωB97M-V": 4.85, "Hartree–Fock": 4.88, "MP2": 4.83, "CCSD(T)": 4.85, "ZBL": 5.61, "Kr–C": 4.82, "Molière": 5.24}, "formulas'_errors_in_%_of_r²SCAN's_area": {"ZBL": 15.9, "Kr–C": -0.4, "Molière": 8.3}, "nuclear_stopping": {"Ge on Hg": {"energy_in_the_laboratory_eV": 136, "eV_Å²": {"r²SCAN": 257.0, "ZBL": 298.0}}, "Hg on Ge": {"energy_in_the_laboratory_eV": 376, "eV_Å²": {"r²SCAN": 710.0, "ZBL": 823.0}}}}, {"energy_eV": 300, "area_Å²": {"r²SCAN": 3.17, "LDA": 3.15, "PBE0": 3.17, "ωB97M-V": 3.17, "Hartree–Fock": 3.18, "MP2": 3.17, "CCSD(T)": 3.18, "ZBL": 3.51, "Kr–C": 3.13, "Molière": 3.52}, "formulas'_errors_in_%_of_r²SCAN's_area": {"ZBL": 10.9, "Kr–C": -1.2, "Molière": 11.3}, "nuclear_stopping": {"Ge on Hg": {"energy_in_the_laboratory_eV": 409, "eV_Å²": {"r²SCAN": 505.0, "ZBL": 560.0}}, "Hg on Ge": {"energy_in_the_laboratory_eV": 1129, "eV_Å²": {"r²SCAN": 1390.0, "ZBL": 1550.0}}}}, {"energy_eV": 1000, "area_Å²": {"r²SCAN": 1.79, "LDA": 1.78, "PBE0": 1.79, "ωB97M-V": 1.79, "Hartree–Fock": 1.79, "ZBL": 1.97, "Kr–C": 1.79, "Molière": 2.09}, "formulas'_errors_in_%_of_r²SCAN's_area": {"ZBL": 10.4, "Kr–C": 0.2, "Molière": 17.3}, "nuclear_stopping": {"Ge on Hg": {"energy_in_the_laboratory_eV": 1362, "eV_Å²": {"r²SCAN": 950.0, "ZBL": 1050.0}}, "Hg on Ge": {"energy_in_the_laboratory_eV": 3762, "eV_Å²": {"r²SCAN": 2620.0, "ZBL": 2900.0}}}}, {"energy_eV": 3000, "area_Å²": {"r²SCAN": 0.988, "LDA": 0.986, "PBE0": 0.987, "ωB97M-V": 0.988, "Hartree–Fock": 0.988, "ZBL": 1.08, "Kr–C": 0.986, "Molière": 1.17}, "formulas'_errors_in_%_of_r²SCAN's_area": {"ZBL": 9.0, "Kr–C": -0.2, "Molière": 18.4}, "nuclear_stopping": {"Ge on Hg": {"energy_in_the_laboratory_eV": 4086, "eV_Å²": {"r²SCAN": 1580.0, "ZBL": 1720.0}}, "Hg on Ge": {"energy_in_the_laboratory_eV": 11286, "eV_Å²": {"r²SCAN": 4350.0, "ZBL": 4740.0}}}}]}, "electronic_states": {"about": "In r²SCAN. The screening is the energy as a share of the bare nuclei's repulsion. The spin is the excess of electrons with one spin over those with the other, or 2S. Where S² is well over S(S + 1), the determinant mixes several spin states, and its spin needn't be the true ground state's. Other methods' spins are given where their lowest configuration's differs. A dipole is positive if the second atom's end is. The next configuration's energy is over the lowest's, and is given only where one that was run lies within 1 eV. It has to differ in its numbers of σ, π, δ or φ electrons, or of doubly filled orbitals.", "values": [{"distance_Å": 0.35, "screening": 0.0839, "electrons": "40 σ, 47 π, 20 δ, 5 φ", "spin": 2, "S²": 2.46, "highest_filled_level_eV": -3.58, "dipole_D": -1.73, "next_configuration_eV": 0.79, "starts_tried": 20}, {"distance_Å": 0.4, "screening": 0.0659, "electrons": "40 σ, 48 π, 20 δ, 4 φ", "spin": 0, "S²": 0.0, "highest_filled_level_eV": -4.9, "dipole_D": -3.48, "next_configuration_eV": 0.46, "starts_tried": 15}, {"distance_Å": 0.45, "screening": 0.0524, "electrons": "40 σ, 48 π, 20 δ, 4 φ", "spin": 0, "S²": 0.0, "highest_filled_level_eV": -5.46, "dipole_D": -4.09, "starts_tried": 9}, {"distance_Å": 0.5, "screening": 0.0417, "electrons": "40 σ, 48 π, 20 δ, 4 φ", "spin": 0, "S²": 0.0, "highest_filled_level_eV": -5.33, "dipole_D": -4.39, "starts_tried": 5}, {"distance_Å": 0.6, "screening": 0.0263, "electrons": "40 σ, 48 π, 20 δ, 4 φ", "spin": 0, "S²": 0.0, "highest_filled_level_eV": -5.43, "dipole_D": -3.15, "starts_tried": 5}, {"distance_Å": 0.7, "screening": 0.0173, "electrons": "40 σ, 48 π, 20 δ, 4 φ", "spin": 0, "S²": 0.0, "highest_filled_level_eV": -5.8, "dipole_D": -2.51, "starts_tried": 5}, {"distance_Å": 0.8, "screening": 0.0118, "electrons": "40 σ, 48 π, 20 δ, 4 φ", "spin": 0, "S²": 0.0, "highest_filled_level_eV": -6.22, "dipole_D": -1.51, "starts_tried": 6}, {"distance_Å": 0.9, "screening": 0.00829, "electrons": "40 σ, 48 π, 20 δ, 4 φ", "spin": 0, "S²": 0.0, "highest_filled_level_eV": -6.18, "dipole_D": -0.33, "starts_tried": 8}, {"distance_Å": 1.0, "screening": 0.0058, "electrons": "41 σ, 47 π, 20 δ, 4 φ", "spin": 2, "S²": 2.01, "highest_filled_level_eV": -5.29, "dipole_D": -0.95, "next_configuration_eV": 0.77, "starts_tried": 11}, {"distance_Å": 1.1, "screening": 0.004, "electrons": "42 σ, 46 π, 20 δ, 4 φ", "spin": 2, "S²": 2.01, "highest_filled_level_eV": -5.58, "dipole_D": -1.02, "next_configuration_eV": 0.75, "starts_tried": 11}, {"distance_Å": 1.2, "screening": 0.00275, "electrons": "42 σ, 46 π, 20 δ, 4 φ", "spin": 2, "S²": 2.01, "highest_filled_level_eV": -5.81, "dipole_D": -0.41, "starts_tried": 10}, {"distance_Å": 1.3, "screening": 0.00189, "electrons": "42 σ, 46 π, 20 δ, 4 φ", "spin": 2, "S²": 2.01, "highest_filled_level_eV": -5.59, "dipole_D": 0.04, "starts_tried": 10}, {"distance_Å": 1.4, "screening": 0.00129, "electrons": "42 σ, 46 π, 20 δ, 4 φ", "spin": 2, "S²": 2.01, "highest_filled_level_eV": -5.42, "dipole_D": 0.37, "starts_tried": 12}, {"distance_Å": 1.5, "screening": 0.000878, "electrons": "42 σ, 46 π, 20 δ, 4 φ", "spin": 2, "S²": 2.01, "highest_filled_level_eV": -5.29, "dipole_D": 0.64, "starts_tried": 12}, {"distance_Å": 1.6, "screening": 0.000587, "electrons": "42 σ, 46 π, 20 δ, 4 φ", "spin": 2, "S²": 2.01, "highest_filled_level_eV": -5.18, "dipole_D": 0.86, "next_configuration_eV": 0.99, "starts_tried": 12}, {"distance_Å": 1.8, "screening": 0.000239, "electrons": "42 σ, 46 π, 20 δ, 4 φ", "spin": 2, "S²": 2.01, "highest_filled_level_eV": -5.01, "dipole_D": 1.19, "starts_tried": 12}, {"distance_Å": 2.0, "screening": 6.95e-05, "electrons": "42 σ, 46 π, 20 δ, 4 φ", "spin": 2, "S²": 2.01, "highest_filled_level_eV": -4.86, "dipole_D": 1.44, "starts_tried": 10}, {"distance_Å": 2.2, "screening": -9e-06, "electrons": "42 σ, 46 π, 20 δ, 4 φ", "spin": 2, "S²": 2.01, "highest_filled_level_eV": -4.73, "dipole_D": 1.6, "starts_tried": 10}, {"distance_Å": 2.4, "screening": -4.09e-05, "electrons": "42 σ, 46 π, 20 δ, 4 φ", "spin": 2, "S²": 2.01, "highest_filled_level_eV": -4.63, "dipole_D": 1.69, "next_configuration_eV": 0.91, "starts_tried": 11}]}, "convergence_with_the_basis": [{"distance_Å": 0.5, "r²SCAN_eV": {"double_zeta": 3106.2, "triple_zeta": 3071.2, "quadruple_zeta": 3066.6}, "triple_over_quadruple_in_%": 0.1}, {"distance_Å": 0.9, "r²SCAN_eV": {"double_zeta": 343.7, "triple_zeta": 339.6, "quadruple_zeta": 337.9}, "triple_over_quadruple_in_%": 0.5}, {"distance_Å": 1.4, "r²SCAN_eV": {"double_zeta": 34.55, "triple_zeta": 34.06, "quadruple_zeta": 33.9}, "triple_over_quadruple_in_%": 0.5}, {"distance_Å": 1.8, "r²SCAN_eV": {"double_zeta": 5.081, "triple_zeta": 4.89, "quadruple_zeta": 4.854}, "triple_over_quadruple_in_%": 0.7}], "against_VASP": {"about": "How close VASP's PAW files can come. These are other runs than those above: r²SCAN without spin and with Fermi smearing of 0.3 eV, for the pair and its atoms, so that both codes treat spin and occupations alike. The values are free energies. VASP had its PBE-made files, a cubic box of 11 Å and the stated cutoff. Its error is against PySCF with all electrons, and includes those of its frozen cores, its overlapping spheres, its cutoff and its box, and that of PySCF's basis. The box's reached 3.5% in tests with Cs, at 3 eV. VASP's error is given as a percentage only where the all-electron repulsion is over 3 eV. A null is a run that didn't converge or finish, as VASP's may not where its spheres overlap far.", "values": [{"distance_Å": 1.1, "all_electrons_eV": 134.1, "VASP_eV": {"Ge and Hg at 400 eV": 77.85, "Ge_d and Hg at 400 eV": 127.2, "Ge_sv_GW and Hg_sv_GW at 900 eV": 162.3}, "error_in_%": {"Ge and Hg at 400 eV": -42.0, "Ge_d and Hg at 400 eV": -5.2, "Ge_sv_GW and Hg_sv_GW at 900 eV": 21.0}}, {"distance_Å": 1.2, "all_electrons_eV": 84.51, "VASP_eV": {"Ge and Hg at 400 eV": 55.41, "Ge_d and Hg at 400 eV": 81.79, "Ge_sv_GW and Hg_sv_GW at 900 eV": 96.22}, "error_in_%": {"Ge and Hg at 400 eV": -34.4, "Ge_d and Hg at 400 eV": -3.2, "Ge_sv_GW and Hg_sv_GW at 900 eV": 13.8}}, {"distance_Å": 1.3, "all_electrons_eV": 53.57, "VASP_eV": {"Ge and Hg at 400 eV": 39.27, "Ge_d and Hg at 400 eV": 52.45, "Ge_sv_GW and Hg_sv_GW at 900 eV": 58.03}, "error_in_%": {"Ge and Hg at 400 eV": -26.7, "Ge_d and Hg at 400 eV": -2.1, "Ge_sv_GW and Hg_sv_GW at 900 eV": 8.3}}, {"distance_Å": 1.4, "all_electrons_eV": 34.03, "VASP_eV": {"Ge and Hg at 400 eV": 27.51, "Ge_d and Hg at 400 eV": 33.48, "Ge_sv_GW and Hg_sv_GW at 900 eV": 35.6}, "error_in_%": {"Ge and Hg at 400 eV": -19.2, "Ge_d and Hg at 400 eV": -1.6, "Ge_sv_GW and Hg_sv_GW at 900 eV": 4.6}}, {"distance_Å": 1.5, "all_electrons_eV": 21.54, "VASP_eV": {"Ge and Hg at 400 eV": 18.91, "Ge_d and Hg at 400 eV": 21.27, "Ge_sv_GW and Hg_sv_GW at 900 eV": 22.09}, "error_in_%": {"Ge and Hg at 400 eV": -12.2, "Ge_d and Hg at 400 eV": -1.2, "Ge_sv_GW and Hg_sv_GW at 900 eV": 2.6}}, {"distance_Å": 1.6, "all_electrons_eV": 13.48, "VASP_eV": {"Ge and Hg at 400 eV": 12.65, "Ge_d and Hg at 400 eV": 13.45, "Ge_sv_GW and Hg_sv_GW at 900 eV": 13.73}, "error_in_%": {"Ge and Hg at 400 eV": -6.2, "Ge_d and Hg at 400 eV": -0.2, "Ge_sv_GW and Hg_sv_GW at 900 eV": 1.9}}, {"distance_Å": 1.8, "all_electrons_eV": 4.868, "VASP_eV": {"Ge and Hg at 400 eV": 5.0, "Ge_d and Hg at 400 eV": 5.063, "Ge_sv_GW and Hg_sv_GW at 900 eV": 4.984}, "error_in_%": {"Ge and Hg at 400 eV": 2.7, "Ge_d and Hg at 400 eV": 4.0, "Ge_sv_GW and Hg_sv_GW at 900 eV": 2.4}}, {"distance_Å": 2.0, "all_electrons_eV": 1.288, "VASP_eV": {"Ge and Hg at 400 eV": 1.411, "Ge_d and Hg at 400 eV": 1.421, "Ge_sv_GW and Hg_sv_GW at 900 eV": 1.342}}, {"distance_Å": 2.2, "all_electrons_eV": -0.117, "VASP_eV": {"Ge and Hg at 400 eV": -0.058, "Ge_d and Hg at 400 eV": -0.053, "Ge_sv_GW and Hg_sv_GW at 900 eV": -0.087}}, {"distance_Å": 2.4, "all_electrons_eV": -0.584, "VASP_eV": {"Ge and Hg at 400 eV": -0.548, "Ge_d and Hg at 400 eV": -0.548, "Ge_sv_GW and Hg_sv_GW at 900 eV": -0.565}}]}, "run_times": ["a free atom's levels in PySCF, in r²SCAN and then Hartree–Fock, to choose its frozen core, 2 runs (1 atoms): 3 to 8 s each on 16 vCPUs (AMD EPYC).", "all-electron runs of a free atom in PySCF: a search of its configurations in r²SCAN, and then LDA, PBE0, ωB97M-V, Hartree–Fock, MP2 and CCSD(T), 2 runs (1 atoms): 18 to 48 s each on 16 vCPUs (AMD EPYC, Intel Xeon).", "all-electron runs of the pair at each distance in PySCF: a search of its configurations in r²SCAN, and then LDA, PBE0, ωB97M-V, Hartree–Fock, MP2 and CCSD(T) (2 atoms): 3,645 s on 32 vCPUs (Intel Xeon).", "a search of the pair's configurations, in all-electron Hartree–Fock in PySCF (2 atoms): 3,899 s on 16 vCPUs (AMD EPYC).", "all-electron r²SCAN single points without spin in PySCF, of the pair and its atoms (2 atoms): 148 s on 16 vCPUs (AMD EPYC)."]}